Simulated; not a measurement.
{"reaction": "CrO2Et2 → CrO2HEt + C2H4", "what": "β-Hydride elimination from Et in diethyldioxochromium, in the gas", "ligands": {"Et": "ethyl"}, "about": "Each species is calculated as one uncharged molecule in vacuum, in its lowest form found, whatever its form in a real solid, liquid or vapour. Molecules are chosen to fill series, and some have never been made.", "series": ["β-Hydride elimination from Et in MO2Et2, in the gas", "β-Hydride elimination from X in CrO2X2, in the gas"], "method": {"program": "The DFT code, in Gaussian basis sets, with all electrons and scalar relativity (X2C).", "structures": "Shapes, conformers and spins were searched with the learned potential OrbMol-v2. The lowest few of each spin were then relaxed in PBE0-D3(BJ), which also gave the harmonic vibrations. That used x2c-TZVPPall on C and H, and the energies' basis on other atoms.", "energies": "Single points on those structures, each with a search for lower electronic states, in x2c-TZVPPall (quadruple zeta from K on) with added diffuse functions, and with no counterpoise correction. Open shells are unrestricted, and so is a singlet where that lowers it. Each species has the spin that is lowest in ωB97M-V, which is the main method. ωB97M(2) is a double hybrid.", "CCSD(T)": "On restricted Hartree–Fock orbitals, in x2c-TZVPPall, plus MP2's change on going to x2c-QZVPPall with added diffuse functions. Hf to Hg instead have cc-pwCVTZ-PP and cc-pwCVQZ-PP, with core potentials. The valence is correlated, with any shells just under it, and the rest is frozen. It isn't extrapolated to a complete basis.", "thermal_terms": "An ideal gas at 1 bar, of rigid rotors with PBE0-D3(BJ)'s unscaled harmonic vibrations. The entropy of modes under about 100 cm⁻¹ is damped by Grimme's formula. Only one conformer counts, so entropies and free energies of floppy molecules are rough. All the methods share these terms, and the spin–orbit shift.", "charges_and_bond_orders": "Intrinsic charges and spin populations come from the DFT code's own form of intrinsic atomic orbitals, and bond orders are Wiberg–Mayer indices in similar orbitals.", "spin_orbit_coupling": "Only degenerate radicals' first-order lowering is counted, from their PBE0 orbitals, or for a free atom from the DFT code's built-in PBE atom."}, "check_against_measurements": "This kind of step is unchecked, as the check had no such case. On 16 measured enthalpies of reductive elimination (of H2, CH4, SiH4 or a halogen, mostly from groups 13 and 14), ωB97M-V is off by a mean of 11 kJ/mol (3.7%), and passes the marks that were set beforehand.", "check_of_the_search": "Of 139 random reactions that were searched again, with 2.5 times the effort and other random starts, 0 of 263 species and 2 of 32 saddles came out over 4 kJ/mol lower. The largest fall in a barrier was 41 kJ/mol (13%). The reaction enthalpies moved by a mean of 0.1 kJ/mol (0.04%). That leaves out 1 whose repeat hadn't ended.", "products_less_reactants": {"enthalpy_at_298_K_kJ_per_mol": {"ωB97M-V": 120.3, "PBE0-D3(BJ)": 135.2, "r²SCAN-D4": 135.0, "ωB97M(2)": 113.4, "CCSD(T)": 111.9}, "agreement": "The 5 values agree on its sign. They span 23 kJ/mol, or 19% of ωB97M-V's.", "its_parts_kJ_per_mol": {"ωB97M-V electronic energy": 135.6, "spin–orbit shift": 0.0, "PBE0-D3(BJ) zero-point energy": -15.1, "heating to 298 K": -0.2}, "PBE0-D3(BJ)_entropy_at_298_K_J_per_mol_K": 145, "ωB97M-V_Gibbs_energy_at_1_bar_kJ_per_mol": {"298 K": 77, "500 K": 46, "700 K": 16}, "D3(BJ)_dispersion's_part_of_PBE0's_value_kJ_per_mol": 9.3}, "barrier": {"path": "One step, in the reactant's spin, in which a hydrogen moves from the ligand's β carbon to the centre, through a four-membered ring. No other mechanism was searched, and one may be faster.", "search": "It's the lowest found in 24 tries with the learned potential OrbMol-v2, refined in ωB97M-V. Only the potential's own saddle, which lies close by, was followed downhill to both sides. ", "check_against_measurements": "This reaction counts as unchecked, as the check had too few cases like it. A check on 9 measured activation energies (of β-hydride elimination from alkyls of B, Al and Ga, and of the decay of SiH4, Si2H6 and GeH4) missed its marks, as only 5 gave a saddle in PBE0. With ωB97M-V added for such saddles, 9 of the same cases give one, and ωB97M-V is off by a mean of 10 kJ/mol (6.3%), and most on Si2H6, whose saddle lies under its products. Its changes between like molecules are 83% off, and too few are clear for a verdict.", "notes": ["PBE0-D3(BJ) gave no saddle here that could be followed down to both sides, so for this barrier the structures and vibrations of the saddle and the reactants are ωB97M-V's."], "from_the_separate_reactants_to_the_saddle_without_tunnelling": {"enthalpy_at_298_K_kJ_per_mol": {"ωB97M-V": 134.1, "PBE0-D3(BJ)": 147.4, "r²SCAN-D4": 146.1, "ωB97M(2)": 122.6, "CCSD(T)": 125.6}, "agreement": "The 5 values agree on its sign. They span 25 kJ/mol, or 18% of ωB97M-V's.", "its_parts_kJ_per_mol": {"ωB97M-V electronic energy": 142.0, "spin–orbit shift": 0.0, "ωB97M-V zero-point energy": -5.9, "heating to 298 K": -2.0}, "ωB97M-V_entropy_at_298_K_J_per_mol_K": -2, "ωB97M-V_Gibbs_energy_at_1_bar_kJ_per_mol": {"298 K": 135, "500 K": 134, "700 K": 134}, "D3(BJ)_dispersion's_part_of_PBE0's_value_kJ_per_mol": -5.3}, "saddle_in_ωB97M-V_with_PBE0's_charges_and_orders": {"imaginary_wavenumber_cm⁻¹": 82, "breaking": [{"bond": "C–H", "length_Å": 2.182, "order": 0.07}, {"bond": "Cr–C", "length_Å": 2.688, "order": 0.14}], "forming": [{"bond": "Cr–H", "length_Å": 1.553, "order": 0.71}], "moving_hydrogen's_intrinsic_charge_e": -0.16, "centre's_intrinsic_charge_e": 1.24, "atoms_Å": "Cr 0.000 0.000 0.000; O -0.114 -1.335 0.781; O -0.966 0.072 -1.204; C 0.352 1.177 2.588; C -0.728 1.136 1.517; H 1.312 1.541 2.209; H 0.523 0.188 3.009; H 0.067 1.845 3.403; H -1.605 0.590 1.856; H -1.041 2.120 1.183; C 1.829 1.763 -0.910; C 0.823 2.518 -0.459; H 1.381 -0.353 -0.617; H 2.720 1.595 -0.319; H 1.834 1.372 -1.917; H -0.032 2.746 -1.081; H 0.875 2.992 0.509"}}, "rates": {"method": "Transition-state theory for this one path, with no tunnelling or recrossing. It's capped where the step or its reverse would outrun the collisions of hard spheres 5 Å across. It's the forward rate alone, in the high-pressure limit, so a small molecule at a reactor's pressure can be far slower, and a surface far faster. The rates aren't checked against measurements, and an error of 10 kJ/mol changes one 8-fold at 300 °C. The methods share their entropies, whose error can be tenfold too, and isn't in the spread.", "200 °C": {"log10_of_the_rate_per_s": {"ωB97M-V": -1.8, "PBE0-D3(BJ)": -3.3, "r²SCAN-D4": -3.2, "ωB97M(2)": -0.6, "CCSD(T)": -0.9}, "spread_across_methods_in_powers_of_ten": 2.7, "in_ωB97M-V": {"set_by": "the saddle", "ΔH_kJ_per_mol": 133, "log10_of_the_prefactor_of_exp(−ΔH/RT)_per_s": 12.9}}, "300 °C": {"log10_of_the_rate_per_s": {"ωB97M-V": 0.8, "PBE0-D3(BJ)": -0.4, "r²SCAN-D4": -0.2, "ωB97M(2)": 1.9, "CCSD(T)": 1.6}, "spread_across_methods_in_powers_of_ten": 2.3, "in_ωB97M-V": {"set_by": "the saddle", "ΔH_kJ_per_mol": 133, "log10_of_the_prefactor_of_exp(−ΔH/RT)_per_s": 12.9}}, "400 °C": {"log10_of_the_rate_per_s": {"ωB97M-V": 2.7, "PBE0-D3(BJ)": 1.7, "r²SCAN-D4": 1.8, "ωB97M(2)": 3.6, "CCSD(T)": 3.4}, "spread_across_methods_in_powers_of_ten": 1.9, "in_ωB97M-V": {"set_by": "the saddle", "ΔH_kJ_per_mol": 132, "log10_of_the_prefactor_of_exp(−ΔH/RT)_per_s": 13.0}}}, "species": [{"species": "CrO2Et2", "name": "diethyldioxochromium", "formula": "C4H10CrO2", "spin": "singlet", "starts_relaxed": {"by the learned potential": 32, "by DFT, until clearly higher": 3}, "in_PBE0-D3(BJ)": {"bonds_to_the_centre": [{"ligand": "O", "count": 2, "distances_Å": {"Cr–O": 1.551}, "bond_order": 1.83, "relaxed_force_constant_N_per_m": 871, "ligand's_intrinsic_charge_e": -0.5}, {"ligand": "Et", "count": 2, "distances_Å": {"Cr–C": 1.961}, "bond_order": 0.81, "relaxed_force_constant_N_per_m": 218, "ligand's_intrinsic_charge_e": -0.18}], "angles_degrees": {"C–Cr–C": [114], "C–Cr–O": [107, 108], "O–Cr–O": [113]}, "centre's_charge_e": {"intrinsic": 1.36, "Bader": 1.87}, "dipole_moment_D": 3.3, "highest_filled_level_eV": -8.21, "orbital_gap_eV": 5.07, "zero_point_energy_kJ_per_mol": 357.7, "entropy_at_298_K_J_per_mol_K": 401, "strongest_harmonic_infrared_bands_[cm⁻¹,km/mol]": [[540, 79], [1107, 100], [1129, 211], [1172, 73], [3042, 53]], "atoms_Å": "Cr 0.000 0.000 0.000; O 0.745 -1.361 0.006; O -1.335 -0.038 -0.790; C -1.328 -0.514 2.610; C -0.429 0.443 1.862; H -0.884 -1.509 2.663; H -2.298 -0.605 2.119; H -1.501 -0.169 3.633; H -0.869 1.443 1.766; H 0.566 0.526 2.317; C 1.539 1.037 -2.324; C 1.169 1.304 -0.882; H 2.068 0.089 -2.423; H 2.189 1.827 -2.711; H 0.651 0.996 -2.955; H 0.605 2.237 -0.760; H 2.043 1.318 -0.220"}}, {"species": "CrO2HEt", "name": "ethylhydridodioxochromium", "formula": "C2H6CrO2", "spin": "singlet", "starts_relaxed": {"by the learned potential": 24, "by DFT, until clearly higher": 1}, "in_PBE0-D3(BJ)": {"bonds_to_the_centre": [{"ligand": "O", "count": 2, "distances_Å": {"Cr–O": 1.551}, "bond_order": 1.82, "relaxed_force_constant_N_per_m": 869, "ligand's_intrinsic_charge_e": -0.49}, {"ligand": "H", "count": 1, "distances_Å": {"Cr–H": 1.564}, "bond_order": 0.7, "relaxed_force_constant_N_per_m": 220, "ligand's_intrinsic_charge_e": -0.16}, {"ligand": "Et", "count": 1, "distances_Å": {"Cr–C": 1.989}, "bond_order": 0.74, "relaxed_force_constant_N_per_m": 221, "ligand's_intrinsic_charge_e": -0.06}], "angles_degrees": {"C–Cr–H": [128], "C–Cr–O": [107], "H–Cr–O": [100], "O–Cr–O": [116]}, "centre's_charge_e": {"intrinsic": 1.2, "Bader": 1.79}, "dipole_moment_D": 4.87, "highest_filled_level_eV": -8.54, "orbital_gap_eV": 6.26, "zero_point_energy_kJ_per_mol": 208.4, "entropy_at_298_K_J_per_mol_K": 326, "strongest_harmonic_infrared_bands_[cm⁻¹,km/mol]": [[1100, 26], [1125, 231], [1138, 56], [1962, 58], [2191, 21]], "atoms_Å": "Cr 0.000 0.000 0.000; O 0.381 -1.482 0.250; O -1.006 0.251 -1.154; H -0.926 0.259 1.234; C 1.350 1.673 0.743; C 1.680 0.942 -0.494; H 2.044 1.527 1.567; H 0.353 1.282 1.241; H 1.096 2.722 0.609; H 1.571 1.476 -1.430; H 2.531 0.274 -0.464"}}, {"species": "C2H4", "name": "ethylene", "formula": "C2H4", "smiles": "C=C", "spin": "singlet"}], "run_times": ["search over shapes, conformers and spins, with the learned potential OrbMol-v2, 3 runs (6 to 17 atoms): 14 to 124 s each on 4 vCPUs (AMD EPYC, Intel Xeon).", "PBE0-D3(BJ) relaxations and vibrations, in the DFT code (17 atoms): 248 s on 8 vCPUs (AMD EPYC).", "single points in four functionals, with PBE0's charges and bond orders, in the DFT code, 3 runs (17 atoms): 130 to 135 s each on 8 vCPUs (AMD EPYC).", "PBE0-D3(BJ) relaxations and vibrations, in the DFT code, 2 runs (6 to 11 atoms): 10 to 172 s each on 4 vCPUs (AMD EPYC).", "single points in four functionals, with PBE0's charges and bond orders, in the DFT code, 2 runs (6 to 11 atoms): 17 to 125 s each on 4 vCPUs (AMD EPYC).", "CCSD(T) in a triple-zeta basis, and MP2 in a quadruple-zeta one, in the DFT code, 4 runs (11 to 17 atoms): 89 to 556 s each on 16 vCPUs (AMD EPYC).", "CCSD(T) in a triple-zeta basis, and MP2 in a quadruple-zeta one, in the DFT code (6 atoms): 5 s on 4 vCPUs (AMD EPYC).", "search for the saddle point, with the learned potential OrbMol-v2 (17 atoms): 183 s on 4 vCPUs (Intel Xeon).", "PBE0-D3(BJ) saddle search and vibrations, in the DFT code (17 atoms): 299 s on 8 vCPUs (AMD EPYC).", "ωB97M-V saddle search, relaxations and vibrations, in the DFT code (17 atoms): 371 s on 16 vCPUs (AMD EPYC)."]}